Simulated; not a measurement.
{"formula": "SrMgZnF6", "space_group": "P-31c", "property": "orbital make-up of the electronic states", "method": {"name": "r²SCAN, with Löwdin's projections of the states", "program": "our DFT code", "known_error": "In our tests on 61 crystals, our DFT code and VASP agreed within 0.05 eV on a centre and 1 point on a share nine times in ten, but another choice of orbitals often changes a share by 10 to 60% of itself, and typically moves a centre by 0.1 eV, or by 0.3 for an early metal's d and 0.7 for a metal's p."}, "notes": ["Our DFT code projects the states on free atoms' orbitals, made orthogonal by Löwdin's method, and our own script averages over energy, so counts and shares are approximate.", "A shell's centre is the mean energy of the middle 80% of its filled states, over all its element's atoms, and its marks are the means around their 10% and 90% points. Its count includes its share of the bonds, so a formally empty shell has one too.", "What a shell has below the lowest energy that is counted, as in the 2s bands of N, O and F, is left out, so its count can be short.", "In our tests against measurement (in arXiv:1505.05245 and arXiv:2007.11150), r²SCAN put the d states of Zn and Cd 1.6 to 3.2 eV too high.", "Energies are from the valence-band top, and states are counted down to −12 eV, or −17 for Zn 3d. A shell may have gaps between its marks, so its centre is a mean and needn't be a level. Weight in a distant band can pull a mark far out, and the centre too.", "The shares of the highest filled and the lowest empty state are means over any states that are degenerate with them. Those within 0.3 eV can differ, since a flatter band nearby can outweigh that state.", "The empty d shell of Sr is projected on for the shares, and not for the counts.", "The d shell of Sr is wide enough to take in part of the neighbours' states, so its weight in the filled states can be too high.", "The remaining notes are on the crystal's structure and ground state.", "The gap of a halide in r²SCAN is typically 25 to 35% too narrow, by our tests."], "caution": "Some of these results are doubtful; see the notes after them.", "structure": {"cell": {"a": 5.268, "c": 10.397}, "sites": [["Sr", "2b", 0, 0, 0], ["Mg", "2c", "1/3", "2/3", 0.25], ["Zn", "2d", "2/3", "1/3", 0.25], ["F", "12i", 0.0065, 0.3696, 0.1439]], "relaxed_in": "r²SCAN", "starting_structure": "a calculated one from the Alexandria database"}, "values": {"filled_shells": {"Zn 3d": {"electrons_per_atom": 10.0, "centre_eV": -2.48, "lower_mark_eV": -3.9, "upper_mark_eV": -0.2}, "F 2p": {"electrons_per_atom": 5.8, "centre_eV": -2.13, "lower_mark_eV": -3.8, "upper_mark_eV": -0.8}}, "shares_within_0.3_eV_of_the_valence_band_top_percent": {"F 2p": 58, "Zn 3d": 40, "Sr 4d": 1, "the rest": 1}, "shares_within_0.3_eV_of_the_conduction_band_bottom_percent": {"F 2p": 4, "the rest": 95}, "shares_of_the_highest_filled_state_percent": {"F 2p": 61, "Zn 3d": 38, "the rest": 1}, "shares_of_the_lowest_empty_state_percent": {"F 2p": 3, "the rest": 97}}, "ground_state": {"method": "r²SCAN", "program": "our DFT code", "energy_above_hull_meV_per_atom": 17, "magnetic_order": "none"}, "notes_on_the_results": {"notes": ["The rest of the states lies in shells that aren't named, such as most elements' outer s, or in no orbital, as between the atoms. At the conduction-band bottom it is so large that the named shells are a poor description. Most metals' empty p shells aren't projected on, so their neighbours' counts and shares take in part of that weight."]}, "run_times": {"this_property": ["Our DFT code, r²SCAN single point with density of states, 2 runs (18 atoms, 108 k-points, 864-point k-mesh for the density of states): 14 to 16 s each on 16 vCPUs (AMD EPYC).", "Of these, the runs added for the analysis of the shells (methods run: r²SCAN) used 4.3 vCPU-minutes.", "Of these, the runs added for the analysis of the band edges (methods run: r²SCAN) used 3.7 vCPU-minutes.", "A calculation may also rest on runs that weren't added for it."]}}